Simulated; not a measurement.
{"material": "amorphous Y₀.₈Zr₀.₂O₁.₆ on 4H-SiC", "family": "amorphous insulators on GaN and silicon carbide", "design": {"channel": "4H-SiC", "host": "Y", "guest": "Zr", "share": 0.2, "nitrogen": 0}, "what": "one periodic stack of partly crystallised Y₀.₈Zr₀.₂O₁.₆ and 4H-SiC(0001), with two interfaces", "formula": "Y28Zr7C120H24O68Si120", "method": "Quenched from the melt with the learned potential PET-MAD, and partly relaxed in r²SCAN with the channel's inner planes held. The barriers use this stack's line-up, HSE06 edges for the channel, and dielectric-dependent PBE0 edges for the vibrating glass. The channel is two mirrored halves, whose backs are capped with hydrogen and face each other across a gap.", "check_against_measurements": {"summary": "Barriers for holes were compared with 18 photoemission values from three groups, mostly of simple oxides on GaN. A change of insulator within one group's values was 0.63 eV off, against 1.03 eV for predicting no change, but among the metal oxides alone it was hardly better than predicting no change. Barriers for electrons failed the same check (1.6 eV off, no better than no change), and oxynitrides, the interface's own dipole and the other properties are unchecked.", "properties": {"barrier for holes": {"bar": "missed, with an error in a change of 0.63 eV, where 0.5 was allowed and predicting no change gives 1.03", "least_change_taken_as_resolved": "0.65 eV"}}, "failed": {"barrier for electrons": "an error in a change of 1.63 eV, against a bar of 0.50 and 1.60 for predicting no change"}}, "known_limit": "Against 12 measured cases on GaN and SiC, ten of this method's conduction edges were within about 0.8 eV, as often high as low. MgO's was about 3 eV too low, and that of an oxide of Al and Ti 1.5 eV too high. So a change in the barrier for electrons between insulators was no better than predicting none.", "caveats": ["By our own rule, a cell is partly crystallised if its cations' strongest Bragg peak is over half a perfect crystal's. Glassy ones have 0.15 to 0.4 of it, and some lie between.", "The hybrid's gaps of these glasses can miss those of real films by about 2 eV either way. Silica's is 9.9 eV against a measured 8.9 (Afanas'ev and Stesmans, 2000), and MgO's barriers on GaN are 2.3 eV for holes and 0.1 for electrons, against a measured 1.2 and 2.8 (Supardan and colleagues, 2019)."], "caution": "Some of these results are doubtful; see the notes after them.", "quench_ps": 13.8, "partly_crystallised": true, "strongest_bragg_peak_of_the_cations": 0.54, "barriers_ev": {"electrons": -0.14, "holes": 2.611}, "r2scan_gap_at_one_k_point_ev": 2.341, "largest_force_left_ev_angstrom": 0.111, "structure_from_learned_potential": {"lattice_angstrom": [[9.228, 5.328, 0.0], [-9.228, 5.328, 0.0], [0.0, 0.0, 45.001]], "sites_fractional": [["Si", 0.9979, 0.5003, 0.6088], ["Si", 0.1676, 0.832, 0.6094], ["Si", 0.0023, 0.9996, 0.6101], ["Si", 0.1677, 0.336, 0.6099], ["Si", 0.3339, 0.6655, 0.6067], ["Si", 0.3304, 0.164, 0.6071], ["Si", 0.5026, 0.5045, 0.6089], ["Si", 0.6659, 0.8316, 0.6092], ["Si", 0.4988, 0.9982, 0.6088], ["Si", 0.66, 0.3349, 0.6095], ["Si", 0.8348, 0.6691, 0.6091], ["Si", 0.834, 0.1682, 0.6106], ["C", 0.1658, 0.6652, 0.5946], ["C", 0.3338, 0.9985, 0.5945], ["C", 0.1644, 0.1679, 0.5952], ["C", 0.3338, 0.4989, 0.5947], ["C", 0.5011, 0.8334, 0.5946], ["C", 0.4967, 0.3347, 0.5945], ["C", 0.6683, 0.6685, 0.5946], ["C", 0.8335, 0.0003, 0.5967], ["C", 0.6666, 0.1681, 0.5963], ["C", 0.8312, 0.4998, 0.5958], ["C", 0.0016, 0.8341, 0.5952], ["C", 0.9996, 0.3334, 0.5958], ["Si", 0.1662, 0.6664, 0.5528], ["Si", 0.3334, 0.9995, 0.5528], ["Si", 0.1658, 0.167, 0.5532], ["Si", 0.3332, 0.4991, 0.5528], ["Si", 0.5005, 0.8335, 0.5528], ["Si", 0.4996, 0.3338, 0.5529], ["Si", 0.667, 0.6671, 0.5529], ["Si", 0.8334, 0.0, 0.5537], ["Si", 0.6668, 0.1671, 0.5536], ["Si", 0.8329, 0.4999, 0.5534], ["Si", 0.0003, 0.8337, 0.5533], ["Si", 0.9998, 0.3331, 0.5534], ["C", 0.1667, 0.5, 0.5391], ["C", 0.3333, 0.8333, 0.5391], ["C", 0.1667, 1.0, 0.5391], ["C", 0.3333, 0.3333, 0.5391], ["C", 0.5, 0.6667, 0.5391], ["C", 0.5, 0.1667, 0.5391], ["C", 0.6667, 0.5, 0.5391], ["C", 0.8333, 0.8333, 0.5391], ["C", 0.6667, 1.0, 0.5391], ["C", 0.8333, 0.3333, 0.5391], ["C", 0.0, 0.6667, 0.5391], ["C", 0.0, 0.1667, 0.5391], ["Si", 0.1667, 0.5, 0.4971], ["Si", 0.3333, 0.8333, 0.4971], ["Si", 0.1667, 1.0, 0.4971], ["Si", 0.3333, 0.3333, 0.4971], ["Si", 0.5, 0.6667, 0.4971], ["Si", 0.5, 0.1667, 0.4971], ["Si", 0.6667, 0.5, 0.4971], ["Si", 0.8333, 0.8333, 0.4971], ["Si", 0.6667, 1.0, 0.4971], ["Si", 0.8333, 0.3333, 0.4971], ["Si", 0.0, 0.6667, 0.4971], ["Si", 0.0, 0.1667, 0.4971], ["C", 0.1667, 0.6667, 0.483], ["C", 0.3333, 0.0, 0.483], ["C", 0.1667, 0.1667, 0.483], ["C", 0.3333, 0.5, 0.483], ["C", 0.5, 0.8333, 0.483], ["C", 0.5, 0.3333, 0.483], ["C", 0.6667, 0.6667, 0.483], ["C", 0.8333, 0.0, 0.483], ["C", 0.6667, 0.1667, 0.483], ["C", 0.8333, 0.5, 0.483], ["C", 0.0, 0.8333, 0.483], ["C", 0.0, 0.3333, 0.483], ["Si", 0.1667, 0.6667, 0.4411], ["Si", 0.3333, 0.0, 0.4411], ["Si", 0.1667, 0.1667, 0.4411], ["Si", 0.3333, 0.5, 0.4411], ["Si", 0.5, 0.8333, 0.4411], ["Si", 0.5, 0.3333, 0.4411], ["Si", 0.6667, 0.6667, 0.4411], ["Si", 0.8333, 0.0, 0.4411], ["Si", 0.6667, 0.1667, 0.4411], ["Si", 0.8333, 0.5, 0.4411], ["Si", 0.0, 0.8333, 0.4411], ["Si", 0.0, 0.3333, 0.4411], ["C", 1.0, 0.5, 0.4272], ["C", 0.1667, 0.8333, 0.4272], ["C", 0.0, 0.0, 0.4272], ["C", 0.1667, 0.3333, 0.4272], ["C", 0.3333, 0.6667, 0.4272], ["C", 0.3333, 0.1667, 0.4272], ["C", 0.5, 0.5, 0.4272], ["C", 0.6667, 0.8333, 0.4272], ["C", 0.5, 1.0, 0.4272], ["C", 0.6667, 0.3333, 0.4272], ["C", 0.8333, 0.6667, 0.4272], ["C", 0.8333, 0.1667, 0.4272], ["Si", 1.0, 0.5, 0.3852], ["Si", 0.1667, 0.8333, 0.3852], ["Si", 0.0, 0.0, 0.3852], ["Si", 0.1667, 0.3333, 0.3852], ["Si", 0.3333, 0.6667, 0.3852], ["Si", 0.3333, 0.1667, 0.3852], ["Si", 0.5, 0.5, 0.3852], ["Si", 0.6667, 0.8333, 0.3852], ["Si", 0.5, 1.0, 0.3852], ["Si", 0.6667, 0.3333, 0.3852], ["Si", 0.8333, 0.6667, 0.3852], ["Si", 0.8333, 0.1667, 0.3852], ["C", 0.1667, 0.6667, 0.3711], ["C", 0.3333, 0.0, 0.3711], ["C", 0.1667, 0.1667, 0.3711], ["C", 0.3333, 0.5, 0.3711], ["C", 0.5, 0.8333, 0.3711], ["C", 0.5, 0.3333, 0.3711], ["C", 0.6667, 0.6667, 0.3711], ["C", 0.8333, 0.0, 0.3711], ["C", 0.6667, 0.1667, 0.3711], ["C", 0.8333, 0.5, 0.3711], ["C", 0.0, 0.8333, 0.3711], ["C", 0.0, 0.3333, 0.3711], ["H", 0.1667, 0.6667, 0.3474], ["H", 0.3333, 0.0, 0.3474], ["H", 0.1667, 0.1667, 0.3474], ["H", 0.3333, 0.5, 0.3474], ["H", 0.5, 0.8333, 0.3474], ["H", 0.5, 0.3333, 0.3474], ["H", 0.6667, 0.6667, 0.3474], ["H", 0.8333, 0.0, 0.3474], ["H", 0.6667, 0.1667, 0.3474], ["H", 0.8333, 0.5, 0.3474], ["H", 0.0, 0.8333, 0.3474], ["H", 0.0, 0.3333, 0.3474], ["Si", 0.0019, 0.5018, 0.9995], ["Si", 0.1663, 0.8354, 0.999], ["Si", 0.0032, 0.0057, 0.9988], ["Si", 0.164, 0.3348, 0.9995], ["Si", 0.3394, 0.6794, 0.0002], ["Si", 0.3349, 0.1675, 0.0001], ["Si", 0.4945, 0.4986, 0.9996], ["Si", 0.6725, 0.8301, 0.0002], ["Si", 0.5023, 0.0041, 0.0003], ["Si", 0.6701, 0.3434, 0.9998], ["Si", 0.8387, 0.6696, 0.0006], ["Si", 0.8276, 0.1637, 0.9981], ["C", 0.1679, 0.6704, 0.0135], ["C", 0.3331, 0.9998, 0.0137], ["C", 0.1689, 0.1702, 0.0135], ["C", 0.3314, 0.5043, 0.0132], ["C", 0.5083, 0.8396, 0.0141], ["C", 0.499, 0.3351, 0.0138], ["C", 0.6665, 0.6621, 0.0138], ["C", 0.8353, 0.0015, 0.0132], ["C", 0.6673, 0.1722, 0.0134], ["C", 0.8378, 0.504, 0.0144], ["C", 0.0023, 0.8387, 0.0136], ["C", 0.9963, 0.3316, 0.0129], ["Si", 0.1667, 0.6674, 0.0557], ["Si", 0.333, 0.9996, 0.0558], ["Si", 0.1669, 0.1672, 0.0557], ["Si", 0.3328, 0.5006, 0.0556], ["Si", 0.5017, 0.8346, 0.056], ["Si", 0.4997, 0.3337, 0.0558], ["Si", 0.6664, 0.6655, 0.0559], ["Si", 0.8338, 0.0005, 0.0555], ["Si", 0.6672, 0.1678, 0.0556], ["Si", 0.8341, 0.5005, 0.0561], ["Si", 0.0006, 0.8345, 0.0558], ["Si", 0.9989, 0.3327, 0.0554], ["C", 0.1667, 0.5, 0.0698], ["C", 0.3333, 0.8333, 0.0698], ["C", 0.1667, 1.0, 0.0698], ["C", 0.3333, 0.3333, 0.0698], ["C", 0.5, 0.6667, 0.0698], ["C", 0.5, 0.1667, 0.0698], ["C", 0.6667, 0.5, 0.0698], ["C", 0.8333, 0.8333, 0.0698], ["C", 0.6667, 1.0, 0.0698], ["C", 0.8333, 0.3333, 0.0698], ["C", 0.0, 0.6667, 0.0698], ["C", 0.0, 0.1667, 0.0698], ["Si", 0.1667, 0.5, 0.1119], ["Si", 0.3333, 0.8333, 0.1119], ["Si", 0.1667, 1.0, 0.1119], ["Si", 0.3333, 0.3333, 0.1119], ["Si", 0.5, 0.6667, 0.1119], ["Si", 0.5, 0.1667, 0.1119], ["Si", 0.6667, 0.5, 0.1119], ["Si", 0.8333, 0.8333, 0.1119], ["Si", 0.6667, 1.0, 0.1119], ["Si", 0.8333, 0.3333, 0.1119], ["Si", 0.0, 0.6667, 0.1119], ["Si", 0.0, 0.1667, 0.1119], ["C", 0.1667, 0.6667, 0.1259], ["C", 0.3333, 0.0, 0.1259], ["C", 0.1667, 0.1667, 0.1259], ["C", 0.3333, 0.5, 0.1259], ["C", 0.5, 0.8333, 0.1259], ["C", 0.5, 0.3333, 0.1259], ["C", 0.6667, 0.6667, 0.1259], ["C", 0.8333, 0.0, 0.1259], ["C", 0.6667, 0.1667, 0.1259], ["C", 0.8333, 0.5, 0.1259], ["C", 0.0, 0.8333, 0.1259], ["C", 0.0, 0.3333, 0.1259], ["Si", 0.1667, 0.6667, 0.1679], ["Si", 0.3333, 0.0, 0.1679], ["Si", 0.1667, 0.1667, 0.1679], ["Si", 0.3333, 0.5, 0.1679], ["Si", 0.5, 0.8333, 0.1679], ["Si", 0.5, 0.3333, 0.1679], ["Si", 0.6667, 0.6667, 0.1679], ["Si", 0.8333, 0.0, 0.1679], ["Si", 0.6667, 0.1667, 0.1679], ["Si", 0.8333, 0.5, 0.1679], ["Si", 0.0, 0.8333, 0.1679], ["Si", 0.0, 0.3333, 0.1679], ["C", 1.0, 0.5, 0.1817], ["C", 0.1667, 0.8333, 0.1817], ["C", 0.0, 0.0, 0.1817], ["C", 0.1667, 0.3333, 0.1817], ["C", 0.3333, 0.6667, 0.1817], ["C", 0.3333, 0.1667, 0.1817], ["C", 0.5, 0.5, 0.1817], ["C", 0.6667, 0.8333, 0.1817], ["C", 0.5, 1.0, 0.1817], ["C", 0.6667, 0.3333, 0.1817], ["C", 0.8333, 0.6667, 0.1817], ["C", 0.8333, 0.1667, 0.1817], ["Si", 1.0, 0.5, 0.2238], ["Si", 0.1667, 0.8333, 0.2238], ["Si", 0.0, 0.0, 0.2238], ["Si", 0.1667, 0.3333, 0.2238], ["Si", 0.3333, 0.6667, 0.2238], ["Si", 0.3333, 0.1667, 0.2238], ["Si", 0.5, 0.5, 0.2238], ["Si", 0.6667, 0.8333, 0.2238], ["Si", 0.5, 1.0, 0.2238], ["Si", 0.6667, 0.3333, 0.2238], ["Si", 0.8333, 0.6667, 0.2238], ["Si", 0.8333, 0.1667, 0.2238], ["C", 0.1667, 0.6667, 0.2378], ["C", 0.3333, 0.0, 0.2378], ["C", 0.1667, 0.1667, 0.2378], ["C", 0.3333, 0.5, 0.2378], ["C", 0.5, 0.8333, 0.2378], ["C", 0.5, 0.3333, 0.2378], ["C", 0.6667, 0.6667, 0.2378], ["C", 0.8333, 0.0, 0.2378], ["C", 0.6667, 0.1667, 0.2378], ["C", 0.8333, 0.5, 0.2378], ["C", 0.0, 0.8333, 0.2378], ["C", 0.0, 0.3333, 0.2378], ["H", 0.1667, 0.6667, 0.2616], ["H", 0.3333, 0.0, 0.2616], ["H", 0.1667, 0.1667, 0.2616], ["H", 0.3333, 0.5, 0.2616], ["H", 0.5, 0.8333, 0.2616], ["H", 0.5, 0.3333, 0.2616], ["H", 0.6667, 0.6667, 0.2616], ["H", 0.8333, 0.0, 0.2616], ["H", 0.6667, 0.1667, 0.2616], ["H", 0.8333, 0.5, 0.2616], ["H", 0.0, 0.8333, 0.2616], ["H", 0.0, 0.3333, 0.2616], ["O", 0.7444, 0.2997, 0.7167], ["Zr", 0.9015, 0.3442, 0.7426], ["Y", 0.6022, 0.9113, 0.934], ["O", 0.3369, 0.1563, 0.9634], ["Y", 0.1948, 0.9835, 0.6777], ["Y", 0.7458, 0.0981, 0.8681], ["O", 0.8517, 0.673, 0.964], ["Y", 0.4735, 0.8538, 0.8006], ["O", 0.1537, 0.8372, 0.9618], ["O", 0.0702, 0.0695, 0.7697], ["O", 0.0034, 0.8079, 0.7954], ["Y", 0.4304, 0.3251, 0.6741], ["O", 0.52, 0.8999, 0.8493], ["O", 0.5722, 0.0585, 0.9023], ["O", 0.3557, 0.1313, 0.904], ["O", 0.8375, 0.1719, 0.6475], ["O", 0.4814, 0.2771, 0.7603], ["O", 0.192, 0.382, 0.9003], ["O", 0.7423, 0.7197, 0.7558], ["O", 0.6362, 0.3327, 0.6454], ["Y", 0.607, 0.2741, 0.8007], ["O", 0.1569, 0.3351, 0.9629], ["O", 0.4087, 0.0366, 0.7995], ["Zr", 0.0883, 0.4787, 0.8759], ["O", 0.7868, 0.2569, 0.7822], ["O", 0.5539, 0.7147, 0.7024], ["O", 0.1797, 0.1807, 0.6972], ["Zr", 0.9968, 0.6497, 0.9331], ["O", 0.967, 0.5279, 0.8473], ["Y", 0.5345, 0.1895, 0.936], ["O", 0.6493, 0.9949, 0.6959], ["O", 0.3564, 0.7089, 0.9645], ["Y", 0.9854, 0.8522, 0.7467], ["O", 0.5157, 0.6901, 0.9123], ["O", 0.4796, 0.4956, 0.9626], ["O", 0.0047, 0.5035, 0.6457], ["O", 0.5138, 0.6561, 0.8119], ["O", 0.285, 0.7063, 0.6951], ["Y", 0.4158, 0.031, 0.8659], ["Zr", 0.1601, 0.5171, 0.6705], ["Zr", 0.4859, 0.8206, 0.6747], ["O", 0.8068, 0.5505, 0.9087], ["O", 0.3202, 0.1542, 0.643], ["Zr", 0.1693, 0.015, 0.9336], ["O", 0.4601, 0.8693, 0.7493], ["O", 0.5114, 0.4576, 0.8756], ["O", 0.0198, 0.0228, 0.962], ["O", 0.9117, 0.2931, 0.8898], ["O", 0.8106, 0.143, 0.9617], ["O", 0.194, 0.0134, 0.8532], ["Y", 0.6586, 0.1873, 0.6753], ["O", 0.1725, 0.8316, 0.6451], ["O", 0.0115, 0.0028, 0.6465], ["Y", 0.6664, 0.6192, 0.9353], ["O", 0.7573, 0.723, 0.8555], ["O", 0.903, 0.0592, 0.839], ["Y", 0.305, 0.5309, 0.9369], ["O", 0.905, 0.1428, 0.7332], ["Y", 0.2863, 0.4727, 0.8043], ["Y", 0.6835, 0.8964, 0.7363], ["O", 0.436, 0.1309, 0.6948], ["Y", 0.1604, 0.2667, 0.7399], ["Zr", 0.7039, 0.6845, 0.6768], ["Y", 0.0054, 0.605, 0.8012], ["Y", 0.91, 0.1316, 0.7935], ["O", 0.865, 0.867, 0.7021], ["Y", 0.2067, 0.051, 0.8068], ["O", 0.6833, 0.8118, 0.9642], ["O", 0.5133, 0.5175, 0.6455], ["Y", 0.2466, 0.6402, 0.7426], ["O", 0.2676, 0.5278, 0.8505], ["O", 0.7342, 0.5142, 0.8082], ["O", 0.0775, 0.3525, 0.7771], ["O", 0.8285, 0.6745, 0.6452], ["O", 0.6151, 0.4971, 0.7004], ["O", 0.3518, 0.4904, 0.7519], ["O", 0.0957, 0.4196, 0.7117], ["Y", 0.5618, 0.503, 0.746], ["O", 0.0425, 0.8356, 0.9089], ["Y", 0.7487, 0.7391, 0.8059], ["Y", 0.4193, 0.0571, 0.7403], ["O", 0.0063, 0.5112, 0.9632], ["Y", 0.2867, 0.2702, 0.8732], ["Y", 0.9833, 0.1982, 0.9283], ["O", 0.5048, 0.0106, 0.9637], ["Y", 0.5103, 0.6637, 0.8635], ["O", 0.6698, 0.3645, 0.964], ["O", 0.2454, 0.6691, 0.7924], ["O", 0.5018, 0.9857, 0.6454], ["O", 0.6104, 0.2354, 0.8495], ["O", 0.6537, 0.8177, 0.6466], ["O", 0.2802, 0.2746, 0.8217], ["Y", 0.9403, 0.0935, 0.6814], ["O", 0.7973, 0.9825, 0.9015], ["O", 0.1942, 0.9166, 0.7274], ["O", 0.1721, 0.3549, 0.647], ["O", 0.3382, 0.6607, 0.6433], ["Y", 0.7316, 0.4918, 0.8622], ["O", 0.0972, 0.1074, 0.9037], ["Y", 0.9523, 0.9281, 0.8739], ["O", 0.7094, 0.9289, 0.7859], ["O", 0.0034, 0.5659, 0.7522], ["O", 0.1456, 0.618, 0.9087]]}, "structure_after_r2scan": {"lattice_angstrom": [[9.228, 5.328, 0.0], [-9.228, 5.328, 0.0], [0.0, 0.0, 45.001]], "sites_fractional": [["Si", 0.9965, 0.499, 0.6089], ["Si", 0.167, 0.8307, 0.6094], ["Si", 0.0019, 0.9981, 0.6099], ["Si", 0.1661, 0.334, 0.6096], ["Si", 0.3312, 0.6636, 0.6067], ["Si", 0.3297, 0.1635, 0.607], ["Si", 0.5018, 0.5042, 0.6089], ["Si", 0.6646, 0.8311, 0.6096], ["Si", 0.4982, 0.9975, 0.6089], ["Si", 0.6592, 0.3341, 0.6097], ["Si", 0.8338, 0.6682, 0.6092], ["Si", 0.8327, 0.1662, 0.611], ["C", 0.1641, 0.6638, 0.5946], ["C", 0.3332, 0.9979, 0.5946], ["C", 0.1636, 0.1668, 0.595], ["C", 0.3325, 0.498, 0.5948], ["C", 0.4993, 0.8318, 0.5949], ["C", 0.4963, 0.3342, 0.5946], ["C", 0.6676, 0.6683, 0.5948], ["C", 0.8328, 0.9992, 0.5969], ["C", 0.6661, 0.1674, 0.5965], ["C", 0.8302, 0.499, 0.596], ["C", 0.0009, 0.8328, 0.5953], ["C", 0.998, 0.332, 0.596], ["Si", 0.1658, 0.6661, 0.5529], ["Si", 0.3334, 0.9993, 0.5529], ["Si", 0.1657, 0.1669, 0.5531], ["Si", 0.333, 0.4989, 0.5529], ["Si", 0.5001, 0.8331, 0.5529], ["Si", 0.4994, 0.3338, 0.5529], ["Si", 0.6669, 0.6672, 0.553], ["Si", 0.8332, 0.9998, 0.5538], ["Si", 0.6668, 0.167, 0.5537], ["Si", 0.8327, 0.4998, 0.5534], ["Si", 0.0002, 0.8333, 0.5533], ["Si", 0.9994, 0.3327, 0.5535], ["C", 0.1667, 0.5, 0.5391], ["C", 0.3333, 0.8333, 0.5391], ["C", 0.1667, 1.0, 0.5391], ["C", 0.3333, 0.3333, 0.5391], ["C", 0.5, 0.6667, 0.5391], ["C", 0.5, 0.1667, 0.5391], ["C", 0.6667, 0.5, 0.5391], ["C", 0.8333, 0.8333, 0.5391], ["C", 0.6667, 1.0, 0.5391], ["C", 0.8333, 0.3333, 0.5391], ["C", 0.0, 0.6667, 0.5391], ["C", 0.0, 0.1667, 0.5391], ["Si", 0.1667, 0.5, 0.4971], ["Si", 0.3333, 0.8333, 0.4971], ["Si", 0.1667, 1.0, 0.4971], ["Si", 0.3333, 0.3333, 0.4971], ["Si", 0.5, 0.6667, 0.4971], ["Si", 0.5, 0.1667, 0.4971], ["Si", 0.6667, 0.5, 0.4971], ["Si", 0.8333, 0.8333, 0.4971], ["Si", 0.6667, 1.0, 0.4971], ["Si", 0.8333, 0.3333, 0.4971], ["Si", 0.0, 0.6667, 0.4971], ["Si", 0.0, 0.1667, 0.4971], ["C", 0.1667, 0.6667, 0.483], ["C", 0.3333, 0.0, 0.483], ["C", 0.1667, 0.1667, 0.483], ["C", 0.3333, 0.5, 0.483], ["C", 0.5, 0.8333, 0.483], ["C", 0.5, 0.3333, 0.483], ["C", 0.6667, 0.6667, 0.483], ["C", 0.8333, 0.0, 0.483], ["C", 0.6667, 0.1667, 0.483], ["C", 0.8333, 0.5, 0.483], ["C", 0.0, 0.8333, 0.483], ["C", 0.0, 0.3333, 0.483], ["Si", 0.1667, 0.6667, 0.4411], ["Si", 0.3333, 0.0, 0.4411], ["Si", 0.1667, 0.1667, 0.4411], ["Si", 0.3333, 0.5, 0.4411], ["Si", 0.5, 0.8333, 0.4411], ["Si", 0.5, 0.3333, 0.4411], ["Si", 0.6667, 0.6667, 0.4411], ["Si", 0.8333, 0.0, 0.4411], ["Si", 0.6667, 0.1667, 0.4411], ["Si", 0.8333, 0.5, 0.4411], ["Si", 0.0, 0.8333, 0.4411], ["Si", 0.0, 0.3333, 0.4411], ["C", 1.0, 0.5, 0.4272], ["C", 0.1667, 0.8333, 0.4272], ["C", 0.0, 0.0, 0.4272], ["C", 0.1667, 0.3333, 0.4272], ["C", 0.3333, 0.6667, 0.4272], ["C", 0.3333, 0.1667, 0.4272], ["C", 0.5, 0.5, 0.4272], ["C", 0.6667, 0.8333, 0.4272], ["C", 0.5, 1.0, 0.4272], ["C", 0.6667, 0.3333, 0.4272], ["C", 0.8333, 0.6667, 0.4272], ["C", 0.8333, 0.1667, 0.4272], ["Si", 1.0, 0.5, 0.3852], ["Si", 0.1667, 0.8333, 0.3852], ["Si", 0.0, 0.0, 0.3852], ["Si", 0.1667, 0.3333, 0.3852], ["Si", 0.3333, 0.6667, 0.3852], ["Si", 0.3333, 0.1667, 0.3852], ["Si", 0.5, 0.5, 0.3852], ["Si", 0.6667, 0.8333, 0.3852], ["Si", 0.5, 1.0, 0.3852], ["Si", 0.6667, 0.3333, 0.3852], ["Si", 0.8333, 0.6667, 0.3852], ["Si", 0.8333, 0.1667, 0.3852], ["C", 0.1667, 0.6667, 0.3711], ["C", 0.3333, 0.0, 0.3711], ["C", 0.1667, 0.1667, 0.3711], ["C", 0.3333, 0.5, 0.3711], ["C", 0.5, 0.8333, 0.3711], ["C", 0.5, 0.3333, 0.3711], ["C", 0.6667, 0.6667, 0.3711], ["C", 0.8333, 0.0, 0.3711], ["C", 0.6667, 0.1667, 0.3711], ["C", 0.8333, 0.5, 0.3711], ["C", 0.0, 0.8333, 0.3711], ["C", 0.0, 0.3333, 0.3711], ["H", 0.1667, 0.6667, 0.3474], ["H", 0.3333, 0.0, 0.3474], ["H", 0.1667, 0.1667, 0.3474], ["H", 0.3333, 0.5, 0.3474], ["H", 0.5, 0.8333, 0.3474], ["H", 0.5, 0.3333, 0.3474], ["H", 0.6667, 0.6667, 0.3474], ["H", 0.8333, 0.0, 0.3474], ["H", 0.6667, 0.1667, 0.3474], ["H", 0.8333, 0.5, 0.3474], ["H", 0.0, 0.8333, 0.3474], ["H", 0.0, 0.3333, 0.3474], ["Si", 0.0013, 0.499, 0.0001], ["Si", 0.1656, 0.8322, 0.9992], ["Si", 0.003, 0.0029, 0.9991], ["Si", 0.163, 0.3317, 0.9998], ["Si", 0.3389, 0.6765, 1.0], ["Si", 0.3345, 0.165, 1.0], ["Si", 0.4944, 0.496, 0.9998], ["Si", 0.6724, 0.8285, 0.0003], ["Si", 0.5017, 0.0019, 0.0004], ["Si", 0.6691, 0.3395, 0.9999], ["Si", 0.8378, 0.6665, 0.0008], ["Si", 0.8274, 0.1617, 0.9984], ["C", 0.1681, 0.6681, 0.0136], ["C", 0.3325, 0.9976, 0.0136], ["C", 0.169, 0.168, 0.0135], ["C", 0.331, 0.502, 0.0131], ["C", 0.5074, 0.8373, 0.014], ["C", 0.4985, 0.3326, 0.0138], ["C", 0.6663, 0.6605, 0.0139], ["C", 0.8353, 0.9994, 0.0133], ["C", 0.6668, 0.1696, 0.0136], ["C", 0.8367, 0.5012, 0.0145], ["C", 0.0016, 0.8359, 0.0136], ["C", 0.9962, 0.3296, 0.0133], ["Si", 0.1668, 0.6671, 0.0557], ["Si", 0.3328, 0.9992, 0.0558], ["Si", 0.167, 0.1669, 0.0557], ["Si", 0.3326, 0.5003, 0.0555], ["Si", 0.5016, 0.8343, 0.0559], ["Si", 0.4995, 0.3331, 0.0558], ["Si", 0.6664, 0.6651, 0.0559], ["Si", 0.8339, 0.0001, 0.0555], ["Si", 0.667, 0.1674, 0.0556], ["Si", 0.8338, 0.4999, 0.0561], ["Si", 0.0004, 0.834, 0.0557], ["Si", 0.9987, 0.3323, 0.0555], ["C", 0.1667, 0.5, 0.0698], ["C", 0.3333, 0.8333, 0.0698], ["C", 0.1667, 1.0, 0.0698], ["C", 0.3333, 0.3333, 0.0698], ["C", 0.5, 0.6667, 0.0698], ["C", 0.5, 0.1667, 0.0698], ["C", 0.6667, 0.5, 0.0698], ["C", 0.8333, 0.8333, 0.0698], ["C", 0.6667, 1.0, 0.0698], ["C", 0.8333, 0.3333, 0.0698], ["C", 0.0, 0.6667, 0.0698], ["C", 0.0, 0.1667, 0.0698], ["Si", 0.1667, 0.5, 0.1119], ["Si", 0.3333, 0.8333, 0.1119], ["Si", 0.1667, 1.0, 0.1119], ["Si", 0.3333, 0.3333, 0.1119], ["Si", 0.5, 0.6667, 0.1119], ["Si", 0.5, 0.1667, 0.1119], ["Si", 0.6667, 0.5, 0.1119], ["Si", 0.8333, 0.8333, 0.1119], ["Si", 0.6667, 1.0, 0.1119], ["Si", 0.8333, 0.3333, 0.1119], ["Si", 0.0, 0.6667, 0.1119], ["Si", 0.0, 0.1667, 0.1119], ["C", 0.1667, 0.6667, 0.1259], ["C", 0.3333, 0.0, 0.1259], ["C", 0.1667, 0.1667, 0.1259], ["C", 0.3333, 0.5, 0.1259], ["C", 0.5, 0.8333, 0.1259], ["C", 0.5, 0.3333, 0.1259], ["C", 0.6667, 0.6667, 0.1259], ["C", 0.8333, 0.0, 0.1259], ["C", 0.6667, 0.1667, 0.1259], ["C", 0.8333, 0.5, 0.1259], ["C", 0.0, 0.8333, 0.1259], ["C", 0.0, 0.3333, 0.1259], ["Si", 0.1667, 0.6667, 0.1679], ["Si", 0.3333, 0.0, 0.1679], ["Si", 0.1667, 0.1667, 0.1679], ["Si", 0.3333, 0.5, 0.1679], ["Si", 0.5, 0.8333, 0.1679], ["Si", 0.5, 0.3333, 0.1679], ["Si", 0.6667, 0.6667, 0.1679], ["Si", 0.8333, 0.0, 0.1679], ["Si", 0.6667, 0.1667, 0.1679], ["Si", 0.8333, 0.5, 0.1679], ["Si", 0.0, 0.8333, 0.1679], ["Si", 0.0, 0.3333, 0.1679], ["C", 1.0, 0.5, 0.1817], ["C", 0.1667, 0.8333, 0.1817], ["C", 0.0, 0.0, 0.1817], ["C", 0.1667, 0.3333, 0.1817], ["C", 0.3333, 0.6667, 0.1817], ["C", 0.3333, 0.1667, 0.1817], ["C", 0.5, 0.5, 0.1817], ["C", 0.6667, 0.8333, 0.1817], ["C", 0.5, 1.0, 0.1817], ["C", 0.6667, 0.3333, 0.1817], ["C", 0.8333, 0.6667, 0.1817], ["C", 0.8333, 0.1667, 0.1817], ["Si", 1.0, 0.5, 0.2238], ["Si", 0.1667, 0.8333, 0.2238], ["Si", 0.0, 0.0, 0.2238], ["Si", 0.1667, 0.3333, 0.2238], ["Si", 0.3333, 0.6667, 0.2238], ["Si", 0.3333, 0.1667, 0.2238], ["Si", 0.5, 0.5, 0.2238], ["Si", 0.6667, 0.8333, 0.2238], ["Si", 0.5, 1.0, 0.2238], ["Si", 0.6667, 0.3333, 0.2238], ["Si", 0.8333, 0.6667, 0.2238], ["Si", 0.8333, 0.1667, 0.2238], ["C", 0.1667, 0.6667, 0.2378], ["C", 0.3333, 0.0, 0.2378], ["C", 0.1667, 0.1667, 0.2378], ["C", 0.3333, 0.5, 0.2378], ["C", 0.5, 0.8333, 0.2378], ["C", 0.5, 0.3333, 0.2378], ["C", 0.6667, 0.6667, 0.2378], ["C", 0.8333, 0.0, 0.2378], ["C", 0.6667, 0.1667, 0.2378], ["C", 0.8333, 0.5, 0.2378], ["C", 0.0, 0.8333, 0.2378], ["C", 0.0, 0.3333, 0.2378], ["H", 0.1667, 0.6667, 0.2616], ["H", 0.3333, 0.0, 0.2616], ["H", 0.1667, 0.1667, 0.2616], ["H", 0.3333, 0.5, 0.2616], ["H", 0.5, 0.8333, 0.2616], ["H", 0.5, 0.3333, 0.2616], ["H", 0.6667, 0.6667, 0.2616], ["H", 0.8333, 0.0, 0.2616], ["H", 0.6667, 0.1667, 0.2616], ["H", 0.8333, 0.5, 0.2616], ["H", 0.0, 0.8333, 0.2616], ["H", 0.0, 0.3333, 0.2616], ["O", 0.7457, 0.3005, 0.717], ["Zr", 0.9012, 0.3297, 0.7421], ["Y", 0.5881, 0.8956, 0.9344], ["O", 0.3359, 0.1515, 0.9631], ["Y", 0.1978, 0.9832, 0.6769], ["Y", 0.742, 0.0819, 0.8693], ["O", 0.8498, 0.6668, 0.9641], ["Y", 0.4696, 0.8323, 0.8026], ["O", 0.1523, 0.8303, 0.962], ["O", 0.0604, 0.0498, 0.7696], ["O", 0.002, 0.7908, 0.7948], ["Y", 0.4273, 0.3268, 0.6738], ["O", 0.5208, 0.8787, 0.8512], ["O", 0.5677, 0.0462, 0.9025], ["O", 0.3516, 0.1179, 0.9034], ["O", 0.8336, 0.1655, 0.6484], ["O", 0.4774, 0.24, 0.7615], ["O", 0.1887, 0.3678, 0.901], ["O", 0.739, 0.701, 0.7553], ["O", 0.6356, 0.3319, 0.6456], ["Y", 0.6058, 0.2505, 0.8017], ["O", 0.1538, 0.3292, 0.9633], ["O", 0.4074, 0.0153, 0.8095], ["Zr", 0.084, 0.4611, 0.8763], ["O", 0.785, 0.237, 0.7816], ["O", 0.5565, 0.7221, 0.701], ["O", 0.1854, 0.182, 0.6967], ["Zr", 0.9922, 0.6391, 0.9336], ["O", 0.9617, 0.5085, 0.8469], ["Y", 0.5344, 0.1846, 0.9353], ["O", 0.5846, 0.9863, 0.7035], ["O", 0.357, 0.7034, 0.964], ["Y", 0.9835, 0.8365, 0.7457], ["O", 0.5103, 0.6767, 0.9122], ["O", 0.4804, 0.4928, 0.9628], ["O", 0.0012, 0.4994, 0.646], ["O", 0.5114, 0.64, 0.8124], ["O", 0.28, 0.6951, 0.6965], ["Y", 0.4149, 0.0179, 0.8644], ["Zr", 0.1555, 0.5109, 0.6705], ["Zr", 0.4758, 0.8163, 0.6744], ["O", 0.8008, 0.5389, 0.9091], ["O", 0.319, 0.1549, 0.6428], ["Zr", 0.1681, 0.0053, 0.9341], ["O", 0.4508, 0.8424, 0.7532], ["O", 0.5072, 0.4384, 0.875], ["O", 0.02, 0.0172, 0.9622], ["O", 0.9087, 0.2785, 0.8908], ["O", 0.8109, 0.1409, 0.9622], ["O", 0.1839, 0.998, 0.8531], ["Y", 0.6577, 0.1874, 0.6751], ["O", 0.1741, 0.8283, 0.6451], ["O", 0.0132, 0.9999, 0.6464], ["Y", 0.6665, 0.617, 0.9355], ["O", 0.7551, 0.7062, 0.855], ["O", 0.9029, 0.0506, 0.8399], ["Y", 0.3009, 0.5209, 0.937], ["O", 0.8972, 0.1291, 0.7307], ["Y", 0.2867, 0.4545, 0.8048], ["Y", 0.6805, 0.8881, 0.7361], ["O", 0.4357, 0.1386, 0.6937], ["Y", 0.1629, 0.2498, 0.7409], ["Zr", 0.7026, 0.6846, 0.6765], ["Y", 0.0039, 0.588, 0.801], ["Y", 0.909, 0.1157, 0.7942], ["O", 0.8639, 0.8647, 0.7023], ["Y", 0.2048, 0.0314, 0.8068], ["O", 0.6824, 0.8091, 0.9642], ["O", 0.5118, 0.5187, 0.6455], ["Y", 0.2491, 0.6209, 0.7438], ["O", 0.264, 0.5058, 0.8507], ["O", 0.7237, 0.4927, 0.806], ["O", 0.078, 0.3357, 0.7764], ["O", 0.8278, 0.6738, 0.6455], ["O", 0.6106, 0.4971, 0.7009], ["O", 0.3588, 0.4669, 0.7527], ["O", 0.0956, 0.4034, 0.7113], ["Y", 0.5704, 0.475, 0.7476], ["O", 0.0377, 0.8239, 0.9094], ["Y", 0.746, 0.7219, 0.8052], ["Y", 0.4322, 0.0388, 0.7351], ["O", 0.0062, 0.5067, 0.9638], ["Y", 0.2793, 0.2538, 0.8731], ["Y", 0.9792, 0.1841, 0.9294], ["O", 0.5037, 0.0073, 0.9637], ["Y", 0.5088, 0.6467, 0.8638], ["O", 0.6675, 0.356, 0.964], ["O", 0.2404, 0.6464, 0.7939], ["O", 0.5035, 0.9867, 0.6456], ["O", 0.6182, 0.2243, 0.8506], ["O", 0.652, 0.8207, 0.647], ["O", 0.2755, 0.2546, 0.8211], ["Y", 0.961, 0.1064, 0.6801], ["O", 0.7919, 0.9651, 0.9025], ["O", 0.197, 0.9146, 0.7264], ["O", 0.1671, 0.3477, 0.6471], ["O", 0.3295, 0.6556, 0.6436], ["Y", 0.7287, 0.4761, 0.8627], ["O", 0.0933, 0.0946, 0.9038], ["Y", 0.9494, 0.914, 0.8745], ["O", 0.7099, 0.9125, 0.786], ["O", 0.0062, 0.5503, 0.7523], ["O", 0.1385, 0.602, 0.9087]]}, "definitions": "The barrier for holes is the channel's valence edge less the insulator's, and that for electrons is the insulator's conduction edge less the channel's. By our own rule, the glass's valence edge passes over one filled level for every 20 anions, which in oxides usually puts it 0.2 to 0.7 eV under the highest, and with nitrogen can put it further. Its conduction edge passes over up to as many empty levels that are spread over fewer than ten atoms.", "notes_on_the_results": {"caveats": ["Half or more of this design's stacks partly crystallised, so its mean barriers aren't those of a wholly amorphous insulator."]}, "run_times": ["r²SCAN and HSE06 on the channel's crystal (8 atoms): 8 s on 16 vCPUs (Intel Xeon).", "melt, quench and vibrations of the glass with PET-MAD, 6 runs (104 atoms): 812 to 2,100 s each on 4 vCPUs (AMD EPYC, Intel Xeon).", "r²SCAN relaxation of the glass in the DFT code, 6 runs (104 atoms): 89 to 534 s each on 16 vCPUs (AMD EPYC).", "levels of the glass in the DFT code, once with HSE06 and twice with dielectric-dependent PBE0, 6 runs (104 atoms): 220 to 393 s each on 16 vCPUs (AMD EPYC).", "melt and quench of the insulator on the channel with PET-MAD, 10 runs (271 atoms): 787 to 5,941 s each on 16 vCPUs (AMD EPYC, Intel Xeon).", "r²SCAN relaxation of the stack in the DFT code, 10 runs (367 atoms): 215 to 687 s each on 16 vCPUs (AMD EPYC, Intel Xeon)."]}